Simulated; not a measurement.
{"formula": "Cs4Zn3F10", "space_group": "Cmce", "property": "phonon spectrum", "method": {"name": "harmonic phonons by finite displacements in r²SCAN", "program": "The DFT code for the forces and phonopy 4.13 for the interpolation, with our own scripts for the force constants and sums", "known_error": "In our tests of r²SCAN on insulators without moments, the highest optical frequency at Γ, without any longitudinal shift, was typically 1.3% from the measured one (91 crystals) and the entropy at 298 K 1.2% (62), with nine in ten within about 6 and 4%, but one soft polar mode was 30% too low."}, "notes": ["The force constants are from frozen waves at 6 distinct wavevectors, on a superlattice that is at least 12 Å across.", "The LO–TO splitting is from Born charges and ε∞ found by perturbation theory with r²SCAN.", "The sums over the modes are given whether or not the crystal survives to each temperature, and leave out anharmonicity and thermal expansion.", "An instability between the calculated wavevectors could be missed, as could a weak one to a uniform strain.", "The Debye temperature is that of a Debye spectrum with the same mean frequency, and can lie far from the usual one, which rests on the sound waves.", "The dispersion's lines are in the reciprocal axes of the conventional cell, and run from Γ up to the wave that doubles the primitive cell. A point with * is interpolated, which is least sure for the lowest branches, and can make a real mode imaginary. At ζ = 0 the longitudinal modes have their shift for that direction. Only the lowest and the highest modes are listed, and … stands for the rest.", "Wavevectors q are in the reciprocal axes of the conventional cell. After ≡ comes the shortest equivalent one.", "The remaining notes are on the crystal's structure and ground state.", "The gap of a halide in r²SCAN is typically 25 to 35% too narrow, by our tests."], "structure": {"cell": {"a": 6.199, "b": 14.524, "c": 13.796}, "sites": [["Cs", "8f", 0, 0.0446, 0.3612], ["Cs", "8f", 0, 0.2442, 0.1091], ["Zn", "4a", 0, 0, 0], ["Zn", "8f", 0, 0.1208, 0.8444], ["F", "8e", 0.25, 0.3873, 0.25], ["F", "8f", 0, 0.0247, 0.145], ["F", "8f", 0, 0.2467, 0.352], ["F", "16g", 0.2143, 0.0995, 0.9626]], "relaxed_in": "r²SCAN", "starting_structure": "a measured one from the Crystallography Open Database"}, "values": {"has_imaginary_modes": false, "highest_frequency_cm-1": 478, "optical_frequencies_at_gamma_cm-1": [34, 41, 42, 43, 46, 46, 47, 47, 59, 61, 63, 66, 68, 69, 71, 71, 71, 72, 77, 77, 78, 81, 87, 88, 89, 91, 93, 99, 102, 103, 104, 106, 106, 108, 111, 115, 118, 119, 120, 123, 133, 141, 145, 146, 146, 147, 148, 150, 154, 167, 167, 173, 174, 180, 185, 191, 195, 200, 206, 209, 211, 211, 215, 224, 225, 230, 231, 231, 239, 241, 246, 250, 255, 262, 267, 280, 284, 284, 289, 293, 330, 332, 333, 337, 338, 344, 362, 368, 368, 395, 403, 407, 407, 420, 424, 435, 437, 475, 477], "frequencies_at_zone_boundary_cm-1": {"q = (0, 0, 1/2)": [20, 20, 22, 22, 40, 40, 45, 45, 51, 51, 57, 57, 57, 57, 63, 63, 70, 70, 75, 75, 75, 75, 78, 78, 85, 85, 88, 88, 91, 91, 102, 102, 105, 105, 109, 109, 111, 111, 117, 117, 118, 118, 136, 136, 137, 137, 146, 146, 148, 148, 156, 156, 157, 157, 182, 182, 192, 192, 195, 195, 196, 196, 206, 206, 217, 217, 232, 232, 234, 234, 234, 234, 242, 242, 257, 257, 262, 262, 282, 282, 294, 294, 322, 322, 334, 334, 337, 337, 365, 365, 368, 368, 398, 398, 414, 414, 422, 422, 436, 436, 477, 477], "q = (1, 0, 0) ≡ (0, 1, 0)": [28, 32, 37, 40, 40, 40, 43, 52, 56, 57, 58, 59, 62, 64, 65, 66, 67, 67, 68, 71, 74, 76, 77, 79, 81, 85, 88, 88, 89, 89, 91, 96, 102, 104, 105, 106, 110, 111, 115, 120, 121, 125, 128, 132, 139, 145, 148, 149, 149, 150, 152, 153, 166, 168, 173, 175, 186, 186, 191, 195, 197, 198, 209, 210, 211, 219, 223, 223, 229, 230, 231, 232, 241, 242, 246, 253, 264, 268, 279, 283, 286, 296, 297, 322, 333, 337, 338, 350, 350, 368, 368, 372, 400, 401, 410, 410, 423, 424, 451, 458, 476, 478], "q = (1, 0, 1/2) ≡ (0, 1, 1/2)": [36, 36, 37, 37, 41, 41, 45, 45, 52, 52, 62, 62, 63, 63, 64, 64, 68, 68, 69, 69, 74, 74, 76, 76, 81, 81, 88, 88, 89, 89, 100, 100, 102, 102, 108, 108, 109, 109, 116, 116, 121, 121, 135, 135, 136, 136, 147, 147, 151, 151, 156, 156, 159, 159, 181, 181, 191, 191, 191, 191, 197, 197, 205, 205, 217, 217, 220, 220, 234, 234, 236, 236, 242, 242, 242, 242, 264, 264, 281, 281, 298, 298, 305, 305, 336, 336, 338, 338, 366, 366, 368, 368, 400, 400, 410, 410, 424, 424, 454, 454, 478, 478], "q = (1/2, 1/2, 0)": [39, 39, 43, 43, 49, 49, 56, 56, 58, 58, 60, 60, 62, 62, 63, 63, 66, 66, 67, 67, 73, 73, 77, 77, 84, 84, 88, 88, 96, 96, 100, 100, 108, 108, 111, 111, 115, 115, 117, 117, 126, 126, 129, 129, 132, 132, 152, 152, 154, 154, 164, 164, 167, 167, 175, 175, 181, 181, 183, 183, 207, 207, 213, 213, 218, 218, 228, 228, 231, 231, 241, 241, 248, 248, 262, 262, 267, 267, 290, 290, 296, 296, 304, 304, 314, 314, 346, 346, 358, 358, 393, 393, 396, 396, 403, 403, 423, 423, 458, 458, 460, 460], "q = (1/2, 1/2, 1/2)": [40, 40, 42, 42, 50, 50, 54, 54, 58, 58, 60, 60, 62, 62, 63, 63, 63, 63, 70, 70, 73, 73, 79, 79, 85, 85, 86, 86, 94, 94, 101, 101, 106, 106, 109, 109, 116, 116, 119, 119, 123, 123, 133, 133, 139, 139, 143, 143, 159, 159, 159, 159, 164, 164, 175, 175, 177, 177, 197, 197, 201, 201, 212, 212, 213, 213, 231, 231, 235, 235, 239, 239, 248, 248, 260, 260, 272, 272, 289, 289, 290, 290, 304, 304, 315, 315, 344, 344, 360, 360, 394, 394, 396, 396, 403, 403, 422, 422, 459, 459, 460, 460]}, "dispersion_cm-1": {"(ζ, 0, 0)": {"ζ = 0": [0, 0, 0, 34, 41, 42, 43, 46, 46, 47, 47, 59, 62, 63, 66, 68, 69, "…", 424, 435, 437, 475, 477], "ζ = 1/2*": [38, 41, 42, 43, 46, 54, 55, 57, 58, 58, 59, 59, 61, 62, 64, "…", 423, 456, 458, 460, 462], "ζ = 1": [28, 32, 37, 40, 40, 40, 43, 52, 56, 57, 58, 59, 62, 64, 65, "…", 424, 451, 458, 476, 478]}, "(0, ζ, 0)": {"ζ = 0": [0, 0, 0, 34, 41, 42, 43, 46, 46, 47, 47, 59, 61, 63, 66, 68, 69, "…", 424, 437, 464, 475, 477], "ζ = 1/2*": [19, 19, 36, 37, 41, 42, 44, 45, 45, 53, 53, 58, 61, 62, 65, "…", 424, 445, 462, 475, 478], "ζ = 1": [28, 32, 37, 40, 40, 40, 43, 52, 56, 57, 58, 59, 62, 64, 65, "…", 424, 451, 458, 476, 478]}, "(0, 0, ζ)": {"ζ = 0": [0, 0, 0, 34, 41, 42, 43, 46, 47, 47, 53, 59, 61, 63, 66, 68, 71, "…", 424, 435, 437, 477, 477], "ζ = 1/4*": [10, 11, 20, 30, 33, 43, 46, 47, 49, 50, 54, 57, 61, 62, 62, "…", 423, 435, 437, 477, 477], "ζ = 1/2": [20, 20, 22, 22, 40, 40, 45, 45, 51, 51, 57, 57, 57, 57, 63, 63, 70, 70, 75, 75, 75, 75, 78, 78, 85, 85, 88, 88, 91, 91, "…", 398, 398, 414, 414, 422, 422, 436, 436, 477, 477]}}, "density_of_states": {"bin_width_cm-1": 25, "percent_of_modes": [0, 6, 15, 9, 11, 6, 7, 5, 6, 7, 4, 4, 2, 3, 2, 3, 4, 1, 3, 1]}, "mean_frequency_cm-1": 188, "mean_frequency_by_element_cm-1": {"Cs": 66, "Zn": 187, "F": 237}, "debye_temperature_of_the_mean_frequency_K": 361, "widest_gap_cm-1": 11, "branch_groups": [{"branches": 98, "range_cm-1": [0, 424], "kinetic_energy_percent": {"F": 58, "Cs": 24, "Zn": 18}}, {"branches": 4, "range_cm-1": [435, 478], "kinetic_energy_percent": {"F": 89, "Zn": 11}}], "zero_point_energy_meV_per_atom": 35.0, "vibrational_free_energy_meV_per_atom": {"50 K": 34, "100 K": 29, "200 K": 9, "298 K": -22, "600 K": -157, "1000 K": -396}, "vibrational_entropy_J_per_K_mol_atoms": {"50 K": 5.1, "100 K": 13.0, "200 K": 25.5, "298 K": 34.2, "600 K": 50.8, "1000 K": 63.4}, "isochoric_heat_capacity_J_per_K_mol_atoms": {"50 K": 8.2, "100 K": 14.9, "200 K": 20.8, "298 K": 22.8, "600 K": 24.4, "1000 K": 24.7}, "isochoric_specific_heat_at_298_K_J_per_g_K": 0.422, "mean_on_site_force_constant_N_per_m": {"Cs": 39, "Zn": 178, "F": 78}, "rms_displacement_along_one_axis_at_298_K_Å": {"Cs": 0.135, "Zn": 0.106, "F": 0.14}, "rms_displacement_along_one_axis_at_0_K_Å": {"Cs": 0.046, "Zn": 0.045, "F": 0.071}, "rms_displacement_by_axis_at_298_K_Å": {"Cs": {"a": 0.126, "b": 0.127, "c": 0.151}, "Zn": {"a": 0.107, "b": 0.109, "c": 0.102}, "F": {"a": 0.136, "b": 0.135, "c": 0.15}}}, "ground_state": {"method": "r²SCAN", "program": "dft", "energy_above_hull_meV_per_atom": 0, "magnetic_order": "none"}, "notes_on_the_results": {"notes": ["The optical frequencies at Γ are without the shift of the longitudinal modes, which takes none above the highest.", "The zone's boundary is listed only where a wave doubles the cell. The softest mode there has 60% of its kinetic energy on Cs, 20% on F and 20% on Zn, and moves the atoms mostly along b."]}, "run_times": {"this_property": ["r²SCAN single point (34 atoms, 24 k-points): 38 s on 4 vCPUs (AMD EPYC).", "r²SCAN single point, 136 runs: from 11 s (34 atoms, 24 k-points) to 55 s (68 atoms, 12 k-points) on 16 vCPUs, summing to 55 min.", "r²SCAN DFPT permittivity and Born charges with their ground state (34 atoms, 16 k-points, further k-points of its own for the field's response): 28 s on 16 vCPUs (AMD EPYC).", "phonopy, phonon spectrum and thermal properties from given force constants (34 atoms): 7 s on 4 vCPUs (AMD EPYC).", "phonopy, phonon density of states from given force constants (34 atoms): 4 s on 4 vCPUs (AMD EPYC).", "phonopy, phonon dispersion from given force constants (34 atoms): 2 s on 4 vCPUs (AMD EPYC).", "Together these used 15 vCPU-hours."]}}